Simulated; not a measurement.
{"formula": "AcBrClF", "space_group": "R3m", "property": "refractive index and optical absorption", "method": {"name": "r²SCAN+rVV10 by independent particles, moved to HSE06's gap, without excitons, local fields, phonons or spin–orbit coupling", "program": "dft", "known_error": "In our tests on 54 crystals with direct gaps over 1.2 eV, it missed the refractive index measured below the gap by 3% on average, while Abbe numbers were about a quarter too high, and absorption near the edge was often only half the measured."}, "notes": ["Local fields would lower the index and the absorption most for light polarised perpendicular to its layers. In our tests on four layered semiconductors, that index less the one within the layers was 0.2 to 0.6 too high, so a large birefringence may be half the real one, and a small one many times too small or of the wrong sign.", "The onsets rest on HSE06's gap, which is too narrow in such halides, and leave out excitons, which lower a real edge and so take back part of that error. In our tests on five, that gap lay from 1.5 eV under the measured edge of absorption to 0.3 above it.", "The remaining notes are on the crystal's structure and ground state.", "The gap of a halide in r²SCAN+rVV10 is typically 25 to 35% too narrow, by our tests."], "caution": "Some of these results are doubtful; see the notes after them.", "structure": {"cell": {"a": 4.347, "c": 19.755}, "sites": [["Ac", "3a", 0, 0, 0], ["Br", "3a", 0, 0, 0.231], ["Cl", "3a", 0, 0, 0.4215], ["F", "3a", 0, 0, 0.6664]], "relaxed_in": "r²SCAN+rVV10", "starting_structure": "a calculated one from the Alexandria database"}, "values": {"refractive_index_at_long_wavelengths": 1.79, "electronic_permittivity": 3.22, "refractive_index_at_589_nm": 1.82, "refractive_index_at_589_nm_by_polarisation": {"across c": 1.83, "along c": 1.81}, "birefringence_at_long_wavelengths": 0.015, "birefringence_at_589_nm": 0.015, "abbe_number": 43, "onset_of_direct_absorption_at_1_per_μm_eV": 6.02, "onset_above_band_gap_eV": 0.3, "onset_of_direct_absorption_at_10_per_μm_eV": 6.83, "direct_absorption_at_589_nm_per_μm": 0, "efficiency_of_an_ideal_solar_cell_0.5_μm_thick_by_direct_absorption_percent": 0.0}, "ground_state": {"method": "r²SCAN+rVV10", "program": "dft", "energy_above_hull_meV_per_atom": 30, "magnetic_order": "none"}, "notes_on_the_results": {"notes": ["Every transition is moved up by 0.70 eV, which makes the least direct gap 5.92 eV, as in HSE06. The band gap in HSE06 is 5.72 eV, and without phonons nothing is absorbed between the two.", "The transition across r²SCAN+rVV10's least direct gap, at Γ, is weak: its Kane energy 2|p|²/m is 0.28 eV, as a mean over polarisations (0.00 across c and 0.84 along c). The first transition at that point whose mean Kane energy is 1 eV or more lies 0.24 eV higher.", "Some polarisation reaches 1 per μm at 6.01 eV, and at 6.24 eV all of them do, a spread of 0.22 eV. By axis, it is first reached at 6.01 eV across c and 6.24 eV along c.", "Up to 13 eV, the mean ε₂, smoothed by 0.1 eV, has peaks of 6.1 at 8.5 eV and 7.5 at 9.5 eV.", "Spin–orbit coupling, which is left out, narrows the least direct gap by 0.11 eV, and may move the onsets by as much."]}, "run_times": {"this_property": ["HSE06 single point with band energies (4 atoms, 49 k-points, bands at 1 k-point): 6 s on 16 vCPUs (AMD EPYC).", "r²SCAN+rVV10 single point with independent-particle optics, 2 runs (4 atoms, 196 k-points): 29 s (1 k-point for the optics, 24 empty bands) and 6.4 min (33 empty bands, k·p interpolation between the k-points) on 4 vCPUs (Intel Xeon).", "Together these used 29 vCPU-minutes."]}}